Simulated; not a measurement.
{"material": "amorphous Al₀.₉Si₀.₁O₁.₅₅ on SiGe", "family": "amorphous insulators on silicon, germanium and other cubic channels", "design": {"channel": "SiGe", "host": "Al", "guest": "Si", "share": 0.1, "nitrogen": 0}, "what": "one periodic stack of amorphous Al₀.₉Si₀.₁O₁.₅₅ and SiGe(001), with two interfaces", "formula": "Al50Ge44O103Si50", "method": "A stack is periodic, with two abrupt interfaces on SiGe(001), and has no native oxide, interlayer, hydrogen or fixed charge. The insulator has just enough extra anions to take the electrons of the faces' cut bonds. The channel is an unstrained, ordered cell of eight atoms, and not a random alloy. The insulator was melted and quenched between the faces by the learned potential PET-MAD, with every mass set to 25 u, under restraints that keep the channel whole, its back bonds free of anions, the anions apart and the film unpolarised. Then r²SCAN relaxed it for up to about eight steps at one k-point, with the channel's inner planes held, and lined up the two sides by the potentials at their atoms. The insulator's edges are medians over 6 cells of the glass alone, which PET-MAD quenched and r²SCAN relaxed. They are from PBE0 with 1/ε∞ of exact exchange, in one snapshot of PET-MAD's zero-point and 300 K vibrations. The channel's edges are HSE06's at r²SCAN's lattice, with the valence edge raised as spin–orbit coupling raises r²SCAN's. The code is our DFT code, but for the channel's lattice and spin–orbit shift and the glass's ε∞, which are VASP's.", "check_against_measurements": {"summary": "This method failed its check, against internal photoemission from one group on 12 channels and photoemission from seven groups on silicon. Between channels, a change in the insulator's conduction edge over the channel's valence edge was 0.68 eV off (root mean square), where 0.5 was allowed and predicting no change gives 0.70. A change of insulator was 0.69 eV off for electrons, against 0.64, and 0.87 for holes, against 0.92. Without silica, both were about twice as far off as predicting no change. Against internal photoemission, the conduction edges of insulators other than silica lay 0.5 eV too low on silicon, on average, and 0.5 eV too high on germanium. Barriers for holes were 0.7 eV too high on average, and Al₂O₃'s and HfO₂'s on silicon 0.9 to 2.3 eV too high. Nine of the alloy channels weren't compared, SiGe among them. The channel's gap, which the barrier for electrons subtracts, is unchecked, as are the density, the permittivity and the bonds.", "properties": {}}, "caveats": ["The potential feels no long-range field, and it sets where the ions near the interface end up, and so the interface's dipole. Melting eight pairs again in r²SCAN moved their mean barriers by up to 0.7 eV, and the standard errors leave that out.", "A stack has a gap if r²SCAN gives it over 0.3 eV at its one k-point. The others are averaged in, and the mean is unsound if they are the majority.", "By our own rule, a cell is partly crystallised if its cations' strongest Bragg peak is over half a perfect crystal's. Glassy ones have 0.15 to 0.4 of it, and some lie between.", "The hybrid's gaps of these glasses can miss those of real films by about 2 eV either way. Silica's is 9.9 eV against a measured 8.9 (Afanas'ev and Stesmans, 2000)."], "this_stack": {"electron_barrier_ev": 2.471, "hole_barrier_ev": 4.149, "r2scan_gap_at_one_k_point_ev": 0.042}, "mean_of_all_stacks": {"electron_barrier_ev": 2.174, "hole_barrier_ev": 4.445, "percent_with_a_gap": 80.0}, "partly_crystallised": false, "strongest_bragg_peak_of_the_cations": 0.169, "mean_atom_of_the_channel_faces": {"bonds_to_insulator_anions": 1.938, "bonds_to_insulator_cations": 0.0, "bonds_along_the_face": 0.125, "share_with_under_four_bonds": 0.062}, "largest_force_left_ev_angstrom": 0.134, "quench_ps": 14.1, "structure_from_learned_potential": {"lattice_angstrom": [[11.106, 0.0, 0.0], [0.0, 11.106, 0.0], [0.0, 0.0, 32.309]], "sites_fractional": [["Si", 0.9974, 0.9887, 0.4355], ["Ge", 0.2857, 0.3009, 0.431], ["Si", 0.0323, 0.5132, 0.4341], ["Ge", 0.2268, 0.736, 0.4285], ["Si", 0.5466, 0.0289, 0.4374], ["Ge", 0.7382, 0.2594, 0.4344], ["Si", 0.4932, 0.4972, 0.4233], ["Ge", 0.718, 0.6787, 0.4333], ["Si", 0.1302, 0.3834, 0.3866], ["Ge", 0.3894, 0.1259, 0.3936], ["Si", 0.1131, 0.8767, 0.3869], ["Ge", 0.3755, 0.632, 0.3849], ["Si", 0.6186, 0.3724, 0.3841], ["Ge", 0.8822, 0.1287, 0.3932], ["Si", 0.6301, 0.8701, 0.3946], ["Ge", 0.8809, 0.6049, 0.3883], ["Si", 0.0053, 0.2497, 0.3466], ["Ge", 0.2493, 0.004, 0.3474], ["Si", 0.9972, 0.7458, 0.3449], ["Ge", 0.2492, 0.5058, 0.3423], ["Si", 0.4998, 0.2447, 0.3437], ["Ge", 0.7514, 0.0006, 0.348], ["Si", 0.5073, 0.7569, 0.3458], ["Ge", 0.7465, 0.4957, 0.3428], ["Si", 0.1223, 0.125, 0.3008], ["Ge", 0.3778, 0.375, 0.3008], ["Si", 0.1223, 0.625, 0.3008], ["Ge", 0.3778, 0.875, 0.3008], ["Si", 0.6223, 0.125, 0.3008], ["Ge", 0.8778, 0.375, 0.3008], ["Si", 0.6223, 0.625, 0.3008], ["Ge", 0.8778, 0.875, 0.3008], ["Si", 0.0027, 0.0, 0.2578], ["Ge", 0.2472, 0.25, 0.2578], ["Si", 0.0027, 0.5, 0.2578], ["Ge", 0.2472, 0.75, 0.2578], ["Si", 0.5027, 0.0, 0.2578], ["Ge", 0.7472, 0.25, 0.2578], ["Si", 0.5027, 0.5, 0.2578], ["Ge", 0.7472, 0.75, 0.2578], ["Si", 0.1223, 0.375, 0.2148], ["Ge", 0.3778, 0.125, 0.2148], ["Si", 0.1223, 0.875, 0.2148], ["Ge", 0.3778, 0.625, 0.2148], ["Si", 0.6223, 0.375, 0.2148], ["Ge", 0.8778, 0.125, 0.2148], ["Si", 0.6223, 0.875, 0.2148], ["Ge", 0.8778, 0.625, 0.2148], ["Si", 0.0027, 0.25, 0.1719], ["Ge", 0.2472, 0.0, 0.1719], ["Si", 0.0027, 0.75, 0.1719], ["Ge", 0.2472, 0.5, 0.1719], ["Si", 0.5027, 0.25, 0.1719], ["Ge", 0.7472, 0.0, 0.1719], ["Si", 0.5027, 0.75, 0.1719], ["Ge", 0.7472, 0.5, 0.1719], ["Si", 0.1223, 0.125, 0.1289], ["Ge", 0.3778, 0.375, 0.1289], ["Si", 0.1223, 0.625, 0.1289], ["Ge", 0.3778, 0.875, 0.1289], ["Si", 0.6223, 0.125, 0.1289], ["Ge", 0.8778, 0.375, 0.1289], ["Si", 0.6223, 0.625, 0.1289], ["Ge", 0.8778, 0.875, 0.1289], ["Si", 0.0061, 0.9996, 0.0848], ["Ge", 0.2484, 0.2483, 0.0843], ["Si", 0.0074, 0.4953, 0.0829], ["Ge", 0.2505, 0.7517, 0.0845], ["Si", 0.4989, 0.0051, 0.0855], ["Ge", 0.752, 0.2506, 0.0848], ["Si", 0.4994, 0.506, 0.0875], ["Ge", 0.7562, 0.7432, 0.0881], ["Si", 0.1275, 0.3669, 0.0365], ["Ge", 0.3806, 0.1317, 0.0389], ["Si", 0.1377, 0.8877, 0.0404], ["Ge", 0.3787, 0.6243, 0.0415], ["Si", 0.6266, 0.3887, 0.0474], ["Ge", 0.8892, 0.1317, 0.041], ["Si", 0.6278, 0.8725, 0.0511], ["Ge", 0.8938, 0.6353, 0.0416], ["Si", 0.0432, 0.2067, 0.9931], ["Ge", 0.2133, 0.0575, 0.993], ["Si", 0.0515, 0.734, 0.0002], ["Ge", 0.2712, 0.4841, 0.9939], ["Si", 0.4964, 0.2862, 0.0034], ["Ge", 0.7686, 0.9773, 0.0084], ["Si", 0.5244, 0.7438, 0.0061], ["Ge", 0.7328, 0.5343, 0.0034], ["Al", 0.7396, 0.8469, 0.5846], ["O", 0.2557, 0.5007, 0.9364], ["O", 0.8718, 0.9251, 0.6182], ["Al", 0.378, 0.8344, 0.7868], ["Al", 0.16, 0.689, 0.6474], ["Al", 0.8456, 0.592, 0.9168], ["O", 0.6014, 0.1025, 0.6322], ["Al", 0.5726, 0.5487, 0.8666], ["O", 0.6403, 0.1358, 0.4497], ["O", 0.5447, 0.2711, 0.8156], ["O", 0.2741, 0.0261, 0.5158], ["Al", 0.5713, 0.1568, 0.6896], ["O", 0.6083, 0.0199, 0.8065], ["Al", 0.1085, 0.3669, 0.5219], ["O", 0.7209, 0.9994, 0.5677], ["O", 0.7506, 0.8423, 0.8397], ["O", 0.2793, 0.7975, 0.8266], ["O", 0.3872, 0.4269, 0.6116], ["Al", 0.3515, 0.7149, 0.6953], ["Si", 0.4848, 0.9038, 0.929], ["O", 0.5745, 0.8595, 0.6164], ["O", 0.1051, 0.8368, 0.5425], ["O", 0.0504, 0.4984, 0.6777], ["Al", 0.1241, 0.6141, 0.9292], ["Al", 0.2727, 0.2656, 0.8199], ["O", 0.1389, 0.4469, 0.7526], ["O", 0.8945, 0.8881, 0.9928], ["Al", 0.1437, 0.7252, 0.841], ["O", 0.9498, 0.0042, 0.912], ["O", 0.4947, 0.9721, 0.4787], ["O", 0.4571, 0.2641, 0.6753], ["Al", 0.3335, 0.3151, 0.6453], ["O", 0.2405, 0.0422, 0.9405], ["Al", 0.0001, 0.1132, 0.8157], ["O", 0.7111, 0.1948, 0.7074], ["O", 0.7111, 0.6122, 0.8826], ["O", 0.383, 0.8223, 0.7324], ["O", 0.1428, 0.594, 0.8105], ["Al", 0.6324, 0.1298, 0.5776], ["O", 0.2626, 0.029, 0.6978], ["O", 0.9731, 0.9636, 0.8074], ["O", 0.7852, 0.1782, 0.9246], ["Al", 0.2494, 0.8647, 0.5207], ["Al", 0.7864, 0.6972, 0.735], ["O", 0.6287, 0.5148, 0.6384], ["O", 0.5867, 0.5859, 0.448], ["O", 0.1257, 0.2124, 0.5459], ["O", 0.458, 0.8233, 0.9708], ["Si", 0.6556, 0.8859, 0.8018], ["Al", 0.432, 0.0145, 0.5256], ["Al", 0.4945, 0.775, 0.574], ["O", 0.7934, 0.499, 0.956], ["O", 0.7755, 0.5319, 0.5536], ["O", 0.7472, 0.3482, 0.7793], ["Al", 0.3377, 0.4044, 0.898], ["Al", 0.4769, 0.1134, 0.8013], ["O", 0.6361, 0.7527, 0.5514], ["O", 0.1217, 0.6225, 0.4453], ["Al", 0.2686, 0.4984, 0.7951], ["O", 0.274, 0.8015, 0.6558], ["O", 0.1335, 0.613, 0.9876], ["O", 0.4518, 0.6409, 0.8754], ["O", 0.8589, 0.428, 0.6294], ["O", 0.8844, 0.6681, 0.7775], ["O", 0.3566, 0.1457, 0.8419], ["Al", 0.6376, 0.1277, 0.9363], ["Al", 0.9298, 0.8731, 0.9396], ["O", 0.3216, 0.261, 0.9145], ["Al", 0.9604, 0.8827, 0.5177], ["O", 0.5095, 0.4084, 0.8843], ["O", 0.2829, 0.3941, 0.6932], ["O", 0.9874, 0.735, 0.8386], ["O", 0.386, 0.9978, 0.6219], ["O", 0.9677, 0.0053, 0.5532], ["O", 0.0384, 0.776, 0.6303], ["O", 0.594, 0.2367, 0.9728], ["Si", 0.1709, 0.486, 0.7046], ["O", 0.5415, 0.4224, 0.7326], ["O", 0.4673, 0.1663, 0.7439], ["Al", 0.3466, 0.7517, 0.8761], ["Al", 0.8547, 0.4413, 0.5089], ["Al", 0.0296, 0.3337, 0.7703], ["O", 0.8685, 0.7733, 0.6989], ["Al", 0.7628, 0.5472, 0.6096], ["O", 0.3927, 0.8653, 0.5479], ["O", 0.7824, 0.536, 0.7027], ["O", 0.4793, 0.048, 0.9368], ["O", 0.2183, 0.4639, 0.5376], ["Al", 0.7585, 0.6761, 0.5296], ["O", 0.4626, 0.6113, 0.6777], ["O", 0.7255, 0.3522, 0.86], ["O", 0.0521, 0.7754, 0.9512], ["O", 0.576, 0.172, 0.8872], ["O", 0.0802, 0.0652, 0.4665], ["O", 0.7947, 0.6322, 0.4805], ["O", 0.767, 0.3421, 0.4802], ["O", 0.5994, 0.8528, 0.9058], ["Al", 0.9032, 0.4478, 0.6835], ["Al", 0.4779, 0.5477, 0.6275], ["O", 0.2745, 0.4118, 0.8459], ["O", 0.9937, 0.5584, 0.9063], ["O", 0.9074, 0.2067, 0.7838], ["O", 0.6876, 0.9968, 0.9637], ["Si", 0.5921, 0.2948, 0.8644], ["O", 0.3363, 0.3495, 0.776], ["O", 0.7542, 0.8501, 0.7666], ["O", 0.2152, 0.6277, 0.7], ["Al", 0.4091, 0.3183, 0.727], ["O", 0.5012, 0.1275, 0.5515], ["Al", 0.2563, 0.9652, 0.6495], ["O", 0.4296, 0.6344, 0.585], ["Si", 0.9164, 0.1464, 0.9108], ["O", 0.1237, 0.2232, 0.8011], ["Al", 0.8432, 0.3151, 0.8261], ["O", 0.9557, 0.4264, 0.811], ["O", 0.2036, 0.2785, 0.4788], ["O", 0.404, 0.3866, 0.9868], ["O", 0.8375, 0.7581, 0.9201], ["O", 0.7861, 0.7045, 0.6175], ["O", 0.3744, 0.8903, 0.8969], ["O", 0.6267, 0.6546, 0.7371], ["O", 0.3837, 0.9904, 0.7813], ["O", 0.1985, 0.584, 0.6135], ["O", 0.9352, 0.3341, 0.7217], ["O", 0.3732, 0.6098, 0.7769], ["Al", 0.3525, 0.1123, 0.9064], ["Al", 0.5995, 0.3902, 0.783], ["Al", 0.8886, 0.3113, 0.5921], ["Al", 0.8881, 0.7903, 0.6484], ["O", 0.9368, 0.1932, 0.861], ["Al", 0.3889, 0.0013, 0.7263], ["O", 0.0082, 0.2183, 0.9443], ["O", 0.2192, 0.2329, 0.6277], ["O", 0.2731, 0.7885, 0.4761], ["Al", 0.1194, 0.1586, 0.5979], ["Al", 0.8898, 0.828, 0.8053], ["Si", 0.5181, 0.9809, 0.6386], ["Al", 0.8091, 0.2532, 0.7415], ["Al", 0.7151, 0.7737, 0.8872], ["O", 0.3998, 0.409, 0.4487], ["O", 0.6235, 0.649, 0.9887], ["Al", 0.1722, 0.1362, 0.5012], ["O", 0.5351, 0.7909, 0.8012], ["O", 0.8569, 0.7929, 0.5452], ["O", 0.9268, 0.8942, 0.4656], ["Al", 0.8587, 0.0711, 0.5866], ["O", 0.2022, 0.6976, 0.8906], ["O", 0.9983, 0.4508, 0.4792], ["O", 0.1397, 0.0012, 0.6134], ["O", 0.9646, 0.1815, 0.6105], ["Al", 0.6155, 0.5384, 0.6975], ["Al", 0.5271, 0.639, 0.7789], ["O", 0.9538, 0.3736, 0.5473], ["Al", 0.9821, 0.586, 0.8096], ["O", 0.586, 0.5264, 0.8117], ["Al", 0.2918, 0.5224, 0.5784], ["Al", 0.0384, 0.8973, 0.5916], ["O", 0.5195, 0.9957, 0.6903], ["O", 0.765, 0.2168, 0.5801]]}, "structure_after_r2scan": {"lattice_angstrom": [[11.106, 0.0, 0.0], [0.0, 11.106, 0.0], [0.0, 0.0, 32.309]], "sites_fractional": [["Si", 0.9981, 0.988, 0.4339], ["Ge", 0.2849, 0.2976, 0.4306], ["Si", 0.0334, 0.5064, 0.4325], ["Ge", 0.2239, 0.735, 0.428], ["Si", 0.5403, 0.0271, 0.4358], ["Ge", 0.7339, 0.2559, 0.4325], ["Si", 0.4927, 0.4937, 0.4217], ["Ge", 0.7209, 0.6713, 0.435], ["Si", 0.1305, 0.3771, 0.3856], ["Ge", 0.3854, 0.1247, 0.3928], ["Si", 0.1136, 0.8752, 0.3859], ["Ge", 0.3736, 0.632, 0.3849], ["Si", 0.6186, 0.3699, 0.3825], ["Ge", 0.8789, 0.1262, 0.3925], ["Si", 0.6275, 0.8683, 0.3943], ["Ge", 0.8819, 0.6033, 0.3885], ["Si", 0.0031, 0.247, 0.3462], ["Ge", 0.2487, 0.0027, 0.3467], ["Si", 0.9964, 0.7451, 0.345], ["Ge", 0.2482, 0.5039, 0.3425], ["Si", 0.4976, 0.2433, 0.3435], ["Ge", 0.7492, 0.9977, 0.3479], ["Si", 0.5062, 0.755, 0.3458], ["Ge", 0.746, 0.4958, 0.3429], ["Si", 0.1223, 0.125, 0.3008], ["Ge", 0.3778, 0.375, 0.3008], ["Si", 0.1223, 0.625, 0.3008], ["Ge", 0.3778, 0.875, 0.3008], ["Si", 0.6223, 0.125, 0.3008], ["Ge", 0.8778, 0.375, 0.3008], ["Si", 0.6223, 0.625, 0.3008], ["Ge", 0.8778, 0.875, 0.3008], ["Si", 0.0027, 0.0, 0.2578], ["Ge", 0.2472, 0.25, 0.2578], ["Si", 0.0027, 0.5, 0.2578], ["Ge", 0.2472, 0.75, 0.2578], ["Si", 0.5027, 0.0, 0.2578], ["Ge", 0.7472, 0.25, 0.2578], ["Si", 0.5027, 0.5, 0.2578], ["Ge", 0.7472, 0.75, 0.2578], ["Si", 0.1223, 0.375, 0.2148], ["Ge", 0.3778, 0.125, 0.2148], ["Si", 0.1223, 0.875, 0.2148], ["Ge", 0.3778, 0.625, 0.2148], ["Si", 0.6223, 0.375, 0.2148], ["Ge", 0.8778, 0.125, 0.2148], ["Si", 0.6223, 0.875, 0.2148], ["Ge", 0.8778, 0.625, 0.2148], ["Si", 0.0027, 0.25, 0.1719], ["Ge", 0.2472, 0.0, 0.1719], ["Si", 0.0027, 0.75, 0.1719], ["Ge", 0.2472, 0.5, 0.1719], ["Si", 0.5027, 0.25, 0.1719], ["Ge", 0.7472, 0.0, 0.1719], ["Si", 0.5027, 0.75, 0.1719], ["Ge", 0.7472, 0.5, 0.1719], ["Si", 0.1223, 0.125, 0.1289], ["Ge", 0.3778, 0.375, 0.1289], ["Si", 0.1223, 0.625, 0.1289], ["Ge", 0.3778, 0.875, 0.1289], ["Si", 0.6223, 0.125, 0.1289], ["Ge", 0.8778, 0.375, 0.1289], ["Si", 0.6223, 0.625, 0.1289], ["Ge", 0.8778, 0.875, 0.1289], ["Si", 0.0009, 0.0019, 0.0846], ["Ge", 0.2462, 0.2494, 0.0841], ["Si", 0.0038, 0.4975, 0.0826], ["Ge", 0.2467, 0.7542, 0.0845], ["Si", 0.4961, 0.0065, 0.0855], ["Ge", 0.7483, 0.2533, 0.0848], ["Si", 0.4963, 0.5079, 0.0871], ["Ge", 0.7524, 0.7462, 0.088], ["Si", 0.1205, 0.3662, 0.0361], ["Ge", 0.3769, 0.1316, 0.0378], ["Si", 0.1302, 0.8867, 0.0401], ["Ge", 0.3733, 0.6265, 0.0406], ["Si", 0.6209, 0.3884, 0.0466], ["Ge", 0.8811, 0.1328, 0.0399], ["Si", 0.6216, 0.8726, 0.0502], ["Ge", 0.8859, 0.6354, 0.041], ["Si", 0.038, 0.2053, 0.9931], ["Ge", 0.2043, 0.0547, 0.9939], ["Si", 0.0415, 0.7352, 0.9997], ["Ge", 0.2627, 0.4832, 0.9942], ["Si", 0.4889, 0.2892, 0.0022], ["Ge", 0.7589, 0.9779, 0.0073], ["Si", 0.5198, 0.7441, 0.0049], ["Ge", 0.7246, 0.534, 0.0026], ["Al", 0.7275, 0.8445, 0.5835], ["O", 0.2437, 0.4988, 0.9363], ["O", 0.8601, 0.921, 0.6166], ["Al", 0.3648, 0.8376, 0.7878], ["Al", 0.1463, 0.6864, 0.6481], ["Al", 0.8351, 0.5911, 0.9162], ["O", 0.5874, 0.0984, 0.6313], ["Al", 0.5614, 0.5436, 0.8671], ["O", 0.6357, 0.1328, 0.4469], ["O", 0.5303, 0.268, 0.8156], ["O", 0.2635, 0.0218, 0.5155], ["Al", 0.5564, 0.1529, 0.691], ["O", 0.5958, 0.0161, 0.8051], ["Al", 0.0962, 0.3664, 0.5218], ["O", 0.7094, 0.9967, 0.5662], ["O", 0.7373, 0.836, 0.8386], ["O", 0.2673, 0.7909, 0.8264], ["O", 0.3728, 0.4266, 0.6124], ["Al", 0.3348, 0.7105, 0.6983], ["Si", 0.4739, 0.9044, 0.928], ["O", 0.5666, 0.8568, 0.6153], ["O", 0.0952, 0.8326, 0.5431], ["O", 0.0363, 0.4901, 0.677], ["Al", 0.1122, 0.6118, 0.9296], ["Al", 0.2583, 0.2606, 0.8214], ["O", 0.1238, 0.4401, 0.7526], ["O", 0.885, 0.8899, 0.9912], ["Al", 0.1321, 0.7178, 0.8413], ["O", 0.9381, 0.0035, 0.9106], ["O", 0.4839, 0.9729, 0.4768], ["O", 0.4425, 0.2591, 0.6751], ["Al", 0.3199, 0.3127, 0.6456], ["O", 0.2265, 0.0366, 0.9407], ["Al", 0.9848, 0.1093, 0.8168], ["O", 0.6987, 0.1884, 0.707], ["O", 0.6989, 0.6104, 0.8823], ["O", 0.366, 0.823, 0.7335], ["O", 0.1297, 0.5881, 0.8101], ["Al", 0.62, 0.1266, 0.5771], ["O", 0.2526, 0.0314, 0.6969], ["O", 0.9581, 0.9603, 0.807], ["O", 0.7768, 0.1796, 0.9265], ["Al", 0.2397, 0.8611, 0.5215], ["Al", 0.7708, 0.6964, 0.7357], ["O", 0.6128, 0.5129, 0.6395], ["O", 0.5879, 0.581, 0.4462], ["O", 0.112, 0.2104, 0.5437], ["O", 0.4515, 0.8223, 0.9695], ["Si", 0.6425, 0.8816, 0.8013], ["Al", 0.4223, 0.0104, 0.5245], ["Al", 0.4849, 0.7709, 0.5738], ["O", 0.784, 0.4967, 0.955], ["O", 0.7586, 0.5236, 0.5557], ["O", 0.7329, 0.3425, 0.7789], ["Al", 0.3238, 0.4015, 0.8986], ["Al", 0.465, 0.1109, 0.8025], ["O", 0.6248, 0.7487, 0.5498], ["O", 0.1213, 0.6173, 0.4422], ["Al", 0.255, 0.4915, 0.7948], ["O", 0.258, 0.7989, 0.658], ["O", 0.1213, 0.6121, 0.9874], ["O", 0.4417, 0.6382, 0.8744], ["O", 0.8442, 0.4217, 0.6294], ["O", 0.8707, 0.6642, 0.7772], ["O", 0.3445, 0.1414, 0.8429], ["Al", 0.628, 0.1272, 0.9356], ["Al", 0.9196, 0.872, 0.9385], ["O", 0.3047, 0.2574, 0.9136], ["Al", 0.9526, 0.877, 0.5176], ["O", 0.4956, 0.4032, 0.8844], ["O", 0.2681, 0.3896, 0.6931], ["O", 0.9764, 0.7309, 0.8378], ["O", 0.3744, 0.9867, 0.6211], ["O", 0.9568, 0.0012, 0.552], ["O", 0.0251, 0.7734, 0.6303], ["O", 0.5782, 0.241, 0.9685], ["Si", 0.1552, 0.4801, 0.7049], ["O", 0.5277, 0.4161, 0.7326], ["O", 0.4569, 0.1612, 0.7431], ["Al", 0.3352, 0.7475, 0.8765], ["Al", 0.8451, 0.4455, 0.5062], ["Al", 0.0153, 0.3274, 0.7709], ["O", 0.8506, 0.7669, 0.6977], ["Al", 0.7479, 0.5421, 0.6114], ["O", 0.3858, 0.861, 0.5462], ["O", 0.7679, 0.5296, 0.7019], ["O", 0.4661, 0.0486, 0.9352], ["O", 0.2072, 0.4622, 0.5373], ["Al", 0.7484, 0.666, 0.5317], ["O", 0.4468, 0.6107, 0.6788], ["O", 0.711, 0.3541, 0.8593], ["O", 0.0414, 0.7739, 0.9502], ["O", 0.5751, 0.1641, 0.8846], ["O", 0.0816, 0.0735, 0.4613], ["O", 0.793, 0.6076, 0.4836], ["O", 0.7647, 0.3386, 0.4775], ["O", 0.5875, 0.8576, 0.9029], ["Al", 0.8887, 0.4407, 0.6839], ["Al", 0.4622, 0.5477, 0.629], ["O", 0.2633, 0.4083, 0.8458], ["O", 0.9831, 0.5576, 0.9051], ["O", 0.8936, 0.2017, 0.7843], ["O", 0.6739, 0.9959, 0.9629], ["Si", 0.5801, 0.2912, 0.8644], ["O", 0.3198, 0.3403, 0.7759], ["O", 0.7395, 0.846, 0.7656], ["O", 0.1989, 0.622, 0.6999], ["Al", 0.3948, 0.3131, 0.7274], ["O", 0.4914, 0.1251, 0.5493], ["Al", 0.2444, 0.9614, 0.6499], ["O", 0.4173, 0.6325, 0.5853], ["Si", 0.9063, 0.1463, 0.9115], ["O", 0.1096, 0.2182, 0.8023], ["Al", 0.8292, 0.3122, 0.8264], ["O", 0.941, 0.423, 0.8104], ["O", 0.2072, 0.2765, 0.4785], ["O", 0.3942, 0.3872, 0.985], ["O", 0.826, 0.7572, 0.9191], ["O", 0.7742, 0.7011, 0.6156], ["O", 0.362, 0.8873, 0.8964], ["O", 0.6129, 0.6493, 0.7378], ["O", 0.3686, 0.9922, 0.7818], ["O", 0.1841, 0.5861, 0.6124], ["O", 0.9214, 0.3275, 0.7218], ["O", 0.3595, 0.5993, 0.774], ["Al", 0.3352, 0.1083, 0.9072], ["Al", 0.5864, 0.3868, 0.7833], ["Al", 0.8746, 0.3111, 0.5903], ["Al", 0.8742, 0.7862, 0.6477], ["O", 0.9221, 0.1928, 0.8613], ["Al", 0.3756, 0.0011, 0.7268], ["O", 0.0015, 0.2158, 0.9442], ["O", 0.2079, 0.2341, 0.6246], ["O", 0.2628, 0.7865, 0.4763], ["Al", 0.1075, 0.1564, 0.5965], ["Al", 0.8775, 0.8235, 0.8056], ["Si", 0.5066, 0.9762, 0.6386], ["Al", 0.7956, 0.2462, 0.7419], ["Al", 0.7017, 0.7718, 0.8872], ["O", 0.3994, 0.4057, 0.4464], ["O", 0.6168, 0.649, 0.9865], ["Al", 0.1672, 0.1359, 0.5001], ["O", 0.5205, 0.7883, 0.8004], ["O", 0.8442, 0.7887, 0.5426], ["O", 0.9311, 0.893, 0.4648], ["Al", 0.8469, 0.0692, 0.5848], ["O", 0.1919, 0.6923, 0.8906], ["O", 0.9963, 0.4439, 0.477], ["O", 0.1286, 0.9997, 0.6131], ["O", 0.9526, 0.1801, 0.6078], ["Al", 0.6022, 0.5332, 0.6986], ["Al", 0.5112, 0.6348, 0.7794], ["O", 0.9414, 0.3763, 0.5457], ["Al", 0.9686, 0.582, 0.8095], ["O", 0.5718, 0.5227, 0.8117], ["Al", 0.2785, 0.5202, 0.5789], ["Al", 0.0264, 0.8951, 0.5921], ["O", 0.5063, 0.9913, 0.69], ["O", 0.7527, 0.214, 0.578]]}, "definitions": "The barrier for holes is the channel's valence edge less the insulator's, and that for electrons is the insulator's conduction edge less the channel's. By our own rule, the glass's valence edge passes over one filled level for every 20 anions, which in oxides usually puts it 0.2 to 0.7 eV under the highest, and with nitrogen can put it further. Its conduction edge passes over up to as many empty levels that are spread over fewer than ten atoms.", "run_times": ["r²SCAN and HSE06 on the channel's crystal in our DFT code (8 atoms): 40 s on 16 vCPUs (AMD EPYC).", "melt, quench and vibrations of the glass with PET-MAD, 6 runs (125 atoms): 2,697 to 4,099 s each on 4 vCPUs (AMD EPYC).", "r²SCAN relaxation of the glass in our DFT code, 6 runs (125 atoms): 99 to 333 s each on 16 vCPUs (AMD EPYC, Intel Xeon).", "levels of the glass in our DFT code, once with HSE06 and twice with dielectric-dependent PBE0, 6 runs (125 atoms): 133 to 356 s each on 16 vCPUs (AMD EPYC, Intel Xeon).", "melt and quench of the insulator on the channel with PET-MAD, 10 runs (247 atoms): 710 to 1,237 s each on 16 vCPUs (AMD EPYC, Intel Xeon).", "r²SCAN relaxation of the stack in our DFT code, 10 runs (247 atoms): 106 to 240 s each on 16 vCPUs (AMD EPYC)."]}